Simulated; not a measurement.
{"formula": "Ba4PdO6", "space_group": "R-3c", "property": "lattice thermal conductivity", "of": {"temperature_K": 300}, "method": {"name": "the phonons' Boltzmann equation with three-phonon, four-phonon and isotope scattering, and wave-like tunnelling between branches, on forces from r²SCAN", "program": "The DFT code, phono3py 4.13 and FourPhonon 1.3, with our own scripts for the force constants", "known_error": "In our test of r²SCAN near 300 K on 44 crystals that are bonded in three dimensions, it lay typically 13% above single crystals' measured values and 50% above polycrystals', and one in ten was off by a factor of 2."}, "notes": ["The crystal is taken as perfectly ordered, and any mixing of its elements on one kind of site, as in a solid solution, would usually lower the conductivity, and greatly if their masses differ widely.", "The conductivity is a mean over directions, for the perfect lattice as it is at 0 K, whether or not that survives to this temperature.", "The force constants were fitted to the forces in 64 randomly displaced supercells, with Born charges found by perturbation theory with r²SCAN.", "The strongest bonds set the cubic forces' share, which says little of a loosely held atom.", "The carriers' medians are weighted by the heat that each mode carries, and that of the free path needn't be the product of the other two. These medians follow whichever modes still carry the heat, so more scattering can raise them.", "Branches are counted from the lowest at each wavevector.", "The phonons' mesh has 375 wavevectors, and a listed mode's share of the heat is that of all its equivalent wavevectors together. The modes nearest Γ also stand for the longer waves that the mesh misses, so their shares, and those of the lowest frequencies, depend on the mesh.", "Tunnelling between branches is in the conductivity, and is left out of the shares of the heat and of the medians.", "An element's sites are numbered in the order in which the structure lists them.", "Wavevectors q are in the reciprocal axes of the conventional cell.", "The remaining notes are on the crystal's structure and ground state.", "In our tests on compounds of Rh, Ir, Pd, Pt or Au with oxygen or a halogen, the gap in r²SCAN was typically 30 to 50% narrower than HSE06's, which may itself be too wide."], "structure": {"cell": {"a": 10.224, "c": 12.706}, "sites": [["Ba", "6a", 0, 0, 0.25], ["Ba", "18e", 0.3698, 0, 0.25], ["Pd", "6b", 0, 0, 0], ["O", "36f", 0.0216, 0.1766, 0.4058]], "relaxed_in": "r²SCAN", "starting_structure": "a calculated one from the Materials Project"}, "values": {"conductivity_W_per_m_K": 2.9, "conductivity_by_axis_W_per_m_K": {"a": 2.7, "b": 2.7, "c": 3.3}, "isotopically_pure_conductivity_W_per_m_K": 2.9, "conductivity_in_100_nm_grains_W_per_m_K": 2.1, "conductivity_by_axis_within_one_100_nm_grain_W_per_m_K": {"a": 2.0, "b": 2.0, "c": 2.5}, "frequency_below_which_heat_is_carried_in_100_nm_grains_cm-1": {"50%": 61, "90%": 201}, "percent_of_heat_by_the_lowest_three_branches_in_100_nm_grains": 48, "lattice_thermal_diffusivity_mm2_per_s": 1.4, "isochoric_heat_capacity_MJ_per_m3_K": 2.07, "heat_carriers": {"median_free_path_nm": 21, "median_speed_km_per_s": 2.2, "median_lifetime_ps": 9.6, "percent_of_heat_capacity_that_carries_half_the_heat": 0.99}, "frequency_below_which_heat_is_carried_cm-1": {"50%": 46, "90%": 168}, "percent_of_heat_by_frequency_cm-1": {"0 to 50": 53, "50 to 100": 25, "100 to 150": 9, "150 to 200": 6, "200 to 250": 1, "250 to 300": 0, "300 to 350": 1, "over 350": 5}, "percent_of_heat_by_branch": {"1": 17, "2": 24, "3": 20, "4": 2, "5": 6, "6": 1, "7 to 66": 31}, "modes_that_carry_the_most_heat": [{"branch": 3, "at": "q = (1/5, 0, 0)", "equivalent_wavevectors": 6, "frequency_cm-1": 34, "speed_km_per_s": 4.3, "lifetime_ps": 31, "percent_of_heat": 7.8}, {"branch": 2, "at": "q = (1/5, 0, 0)", "equivalent_wavevectors": 6, "frequency_cm-1": 18, "speed_km_per_s": 2.3, "lifetime_ps": 61, "percent_of_heat": 4.5}, {"branch": 3, "at": "q = (0, 0, 1/5)", "equivalent_wavevectors": 2, "frequency_cm-1": 27, "speed_km_per_s": 4.9, "lifetime_ps": 48, "percent_of_heat": 3.6}, {"branch": 2, "at": "q = (0, 1/5, 1/5)", "equivalent_wavevectors": 6, "frequency_cm-1": 24, "speed_km_per_s": 2.5, "lifetime_ps": 42, "percent_of_heat": 2.8}, {"branch": 2, "at": "q = (1/5, 0, 1/5)", "equivalent_wavevectors": 6, "frequency_cm-1": 24, "speed_km_per_s": 2.5, "lifetime_ps": 38, "percent_of_heat": 2.6}, {"branch": 3, "at": "q = (1/5, 0, 1/5)", "equivalent_wavevectors": 6, "frequency_cm-1": 41, "speed_km_per_s": 4.1, "lifetime_ps": 14, "percent_of_heat": 2.5}, {"branch": 1, "at": "q = (0, 1/5, 1/5)", "equivalent_wavevectors": 6, "frequency_cm-1": 22, "speed_km_per_s": 2.4, "lifetime_ps": 40, "percent_of_heat": 2.4}, {"branch": 1, "at": "q = (1/5, 0, 0)", "equivalent_wavevectors": 6, "frequency_cm-1": 17, "speed_km_per_s": 2.2, "lifetime_ps": 31, "percent_of_heat": 2.1}], "heat_capacity_weighted_anharmonic_linewidth_percent_of_frequency": 2.3, "cubic_forces_at_classical_thermal_displacements_percent_of_harmonic": 17, "four_phonon_percent_of_heat_carrying_phonons_scattering": 5, "tunnelling_percent_of_conductivity": 11}, "ground_state": {"method": "r²SCAN", "program": "dft", "energy_above_hull_meV_per_atom": 0, "magnetic_order": "none"}, "notes_on_the_results": {"notes": ["The conductivity would be 5% higher without four-phonon scattering, and unchanged in the relaxation-time approximation.", "Our own correction for the longest sound waves, which phono3py's mesh samples poorly, gives 12% of the conductivity.", "The grains' walls are taken to scatter every phonon. The conductivity in grains includes 0.31 W/(m K) of tunnelling, which was calculated again with the walls' scattering added to the modes' widths. The values by axis within one grain include tunnelling.", "Tunnelling isn't calculated again for the mean values without four-phonon scattering and with one isotope of each element, but is held at 0.31 W/(m K).", "By the fitted force constants, the lowest optical mode at Γ is 54 cm⁻¹, with 92% of its kinetic energy on Ba (66% on Ba1 and 26% on Ba2); and the lowest mode of the waves that double the cell, at q = (1/2, 0, 1/2), is 43 cm⁻¹, with 89% of its kinetic energy on Ba (57% on Ba2 and 32% on Ba1). A mode can be low because its atoms are heavy, so these shares needn't show which atom is held most loosely.", "A separate calculation of its harmonic spectrum, by frozen waves, found no imaginary mode at its own wavevectors."]}, "run_times": {"this_property": ["Drawing of randomly displaced supercells: 2 s on 4 vCPUs (AMD EPYC).", "r²SCAN single point, 68 runs: from 12 s (66 atoms, 6 k-points) to 70 s (110 atoms, 12 k-points) on 16 vCPUs (AMD EPYC), summing to 27 min.", "r²SCAN DFPT permittivity and Born charges with their ground state (22 atoms, 54 k-points, further k-points of its own for the field's response): 32 s on 16 vCPUs (AMD EPYC).", "phono3py and FourPhonon, phonon Boltzmann transport with three-phonon scattering and randomly sampled four-phonon processes, after a fit of force constants to given forces (22 atoms, 375 three-phonon q-points): 6.3 min on 16 vCPUs (AMD EPYC).", "Together these used 9.1 vCPU-hours."]}}